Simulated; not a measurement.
{"formula": "FrW3Cl9", "space_group": "P-3", "property": "magnetic ground state among collinear orders", "method": {"name": "r²SCAN+U+rVV10 (U = 3 eV on W)", "program": "dft", "known_error": "On oxides and halides with a U in our tests, it told rightly whether a magnet has a net moment or is an antiferromagnet in 158 of 184, missed measured ordered moments by 0.3 μB on average, and gave an order to 10 of 11 that really have none."}, "notes": ["The moments are spins alone, and a site's is that within a sphere whose radius is about 0.4 of its atom's shortest bond. That holds only a third to three quarters of a 4d or 5d ion's spin.", "The values with spin–orbit coupling rest on a further run, with no atom moved and the spins started along c. All the others leave it out.", "Nearly all the compounds of Fr from which the hull is built are copies of like elements' compounds, so a missing competing phase is likelier than usual.", "The magnetic orders were compared without spin–orbit coupling, which is strong on W, and can change which is lowest."], "caution": "Some of these results are doubtful; see the notes after them.", "structure": {"cell": {"a": 9.41, "c": 8.63}, "sites": [["Fr", "2d", "1/3", "2/3", 0.1241], ["W", "6g", 0.0381, 0.2076, 0.6461], ["Cl", "6g", 0.0411, 0.227, 0.1761], ["Cl", "6g", 0.0789, 0.434, 0.8072], ["Cl", "6g", 0.1445, 0.7286, 0.5001]], "relaxed_in": "r²SCAN+U+rVV10 (U = 3 eV on W)", "starting_structure": "a guess, made by putting other elements into another crystal's structure, with its cell estimated from like compounds, by learned potentials and a fit to DFT's volumes"}, "values": {"magnetic_order": "ferrimagnetic", "kind_of_order_is_decided_in_this_method": true, "net_moment_μB_per_formula_unit": 0.0, "site_moments_μB": {"W": [1.54, -1.54, 1.45, -1.45]}, "with_spin_orbit": {"sizes_of_spin_moments_μB": {"W": {"from": 1.41, "to": 1.51}}}, "without_it_on_the_same_k_points": {"sizes_of_spin_moments_μB": {"W": 1.51}}, "list_of_orders_from_another_structure_or_filling": [{"order": "the ground state's order (spins opposed in 2/3 of the W–W pairs at 3.10 Å, 1/3 at 4.40 Å, 2/3 at 6.37 Å and 1/3 at 6.41 Å)", "energy_meV_per_magnetic_atom": -363}, {"order": "spins opposed in 2/3 of the W–W pairs at 3.10 Å, none at 4.40 Å, 1/3 at 6.37 Å and 2/3 at 6.41 Å", "energy_meV_per_magnetic_atom": -337}, {"order": "spins opposed in 2/3 of the W–W pairs at 3.10 Å, none at 4.40 Å, 2/3 at 6.37 Å and none at 6.41 Å", "energy_meV_per_magnetic_atom": -337}, {"order": "spins opposed in 2/3 of the W–W pairs at 3.10 Å, none at 4.40 Å, 2/3 at 6.37 Å and 2/3 at 6.41 Å", "energy_meV_per_magnetic_atom": -336}, {"order": "spins opposed in all of the W–W pairs at 3.10 Å, all at 4.40 Å, all at 6.37 Å and all at 6.41 Å (1.2 μB on W)", "energy_meV_per_magnetic_atom": -135}, {"order": "parallel spins (0.6 μB on W)", "energy_meV_per_magnetic_atom": 0}]}, "ground_state": {"method": "r²SCAN+U+rVV10", "program": "dft", "energy_above_hull_meV_per_atom": 128}, "notes_on_the_results": {"notes": ["By their coarse meshes of k-points, the list's energies can be several meV off.", "The runs in the list of orders had another structure, spin state or filling of the orbitals than the ground state, so their energies don't measure the coupling of its spins.", "The crystal's relaxation moved far from the starting structure.", "The lowest calculated mixture of competing phases rests on the fitted energy of W, with which that metal's compounds are usually off by 0.1 eV for each of its atoms, and seldom by over 0.3. Alloys and other metal-rich compounds of W are left out in r²SCAN+U+rVV10, and one of them might lower the mixture.", "Its opposed W moments are equal, as in an antiferromagnet, and it counts as ferrimagnetic only because the cell that was calculated lacks the symmetry that relates their sites in the structure that is given. Spins are opposed in 2/3 of the W–W pairs at 3.10 Å and in 2/3 at 3.12 Å.", "This is the lowest state found from 29 collinear starts. The list's distances and energies, per W, are from rougher runs with fewer k-points, on one structure close to the final one. With the two compared states relaxed and with the full k-points, this state lies 208 meV per W below parallel spins. The list leaves out further states, from −141 up.", "Parallel spins gain 38 meV per W when they are relaxed from the opposed order's symmetrised structure and larger moments. That shifts atoms by up to 0.08 Å, and the gain includes any tilts or other moves that come with it. The comparison of the orders is with that state.", "In its magnetic order, a distortion shifts atoms by up to 0.08 Å, which is averaged out in the structure that is given. Before that averaging, W has 5 Cl at 2.41 to 2.45 Å.", "The electrons with a U may settle in several states, and this is the lowest that a search found in this cell.", "The gap in r²SCAN+U+rVV10 may be too narrow, but a U on Mo or W can also open a gap in a crystal that is really a metal.", "A U works against bonds between atoms of Mo or W, and favours moments in their place: in our tests with r²SCAN, it removed the pairs of MoO₂'s measured structure, and took the real La₂Mo₂O₇ from 9 to 67 meV per atom above the hull. Here such atoms have moments and lie near enough to bond, so those moments, the structure and any gap may be false, and the crystal may seem more stable than it is."]}}